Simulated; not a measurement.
{"formula": "Sr3Cu2Fe2O5S2", "space_group": "I4/mmm", "property": "surface energy and band edges", "of": {"face": "(1 0 5)", "termination": "half a plane of Sr, with O at 0.30 Å beneath it as cut"}, "method": {"name": "r²SCAN on a slab, with HSE06 for the band edges that are marked so", "program": "dft"}, "notes": ["The cut leaves half of one plane on each side, and a face that ends in a whole plane can have very different values.", "The cut breaks 12.5 Sr–O (2.52 to 2.90 Å), 6.2 Sr–S (3.13 Å), 3.1 Cu–S (2.40 Å) and 3.1 Fe–O (1.97 Å) bonds per nm², besides 3.1 Cu–Cu (2.76 Å) contacts, for the two new faces together.", "The slab is bare and stoichiometric. A learned potential (PET-OMat) chose its cut and starting positions, from which r²SCAN relaxed it, with its middle held.", "The remaining notes are on the crystal's structure and ground state.", "r²SCAN can choose the wrong magnetic order, or give one to a crystal that really has none."], "caution": "Some of these results are doubtful; see the notes after them.", "structure": {"cell": {"a": 3.901, "c": 26.477}, "sites": [["Sr", "2a", 0, 0, 0], ["Sr", "4e", 0, 0, 0.1414], ["Cu", "4d", 0, 0.5, 0.25], ["Fe", "4e", 0, 0, 0.4291], ["O", "2b", 0, 0, 0.5], ["O", "8g", 0, 0.5, 0.0811], ["S", "4e", 0, 0, 0.3028]], "relaxed_in": "r²SCAN", "starting_structure": "a calculated one from the Materials Project", "slab": {"atoms": 168, "thickness_A": 18.8, "surface_cell": {"a": 7.8, "b": 16.56, "gamma": 96.8}}}, "values": {"surface_energy_J_per_m2": null, "ionisation_energy_eV": null, "electron_affinity_eV": null}, "ground_state": {"method": "r²SCAN", "program": "dft", "energy_above_hull_meV_per_atom": 0, "magnetic_order": "antiferromagnetic"}, "notes_on_the_results": {"notes": ["The slab, or the cell that it's set against, may not have kept the crystal's state of spins and orbitals, since the slab has under a quarter of that cell's gap. So its figures are unreliable, and none is given as a value.", "The remaining notes are on the crystal's structure and ground state.", "Without a U, the gap in r²SCAN of a compound with moments on an open d shell can be several times too narrow."], "on_the_method": {"known_error": "None applies, since it gives no value."}}, "run_times": {"this_property": ["The learned potential PET-OMat, first guess at the structure, which DFT may not use (28 atoms): 9 s on 4 vCPUs (Intel Xeon).", "The learned potential PET-OMat, screening and relaxations of candidate slabs, 4 runs: from 86 s (at most 96 atoms, 1 face) to 3.9 min (at most 197 atoms, 6 faces) on 16 vCPUs (AMD EPYC), summing to 10 min.", "r²SCAN single point, 17 runs (spin-polarised): from 35 s (28 atoms, 108 k-points) to 31 min (168 atoms, 8 k-points, cell with vacuum) on 16 vCPUs (AMD EPYC), summing to 1.9 h.", "r²SCAN single point (168 atoms, 28 k-points, spin-polarised, cell with vacuum): 38 min on 32 vCPUs (Intel Xeon).", "r²SCAN single point (28 atoms, 9 k-points, spin-polarised, cell with vacuum): 48 s on 4 vCPUs (AMD EPYC).", "r²SCAN relaxation in a fixed cell, 8 runs (spin-polarised, cell with vacuum): from 40 s (28 atoms, 16 k-points, 5 steps) to 11 min (140 atoms, 6 k-points, 10 steps) on 16 vCPUs (AMD EPYC), summing to 46 min.", "r²SCAN relaxation in a fixed cell (168 atoms, 15 k-points, spin-polarised, cell with vacuum, 5 steps): 7.9 min on 32 vCPUs (AMD EPYC).", "HSE06 single point with band energies (28 atoms, 20 k-points, bands at 3 k-points, spin-polarised): 1.7 min on 16 vCPUs (AMD EPYC).", "r²SCAN single point with band energies (28 atoms, 20 k-points, bands at 1 k-point, spin-polarised): 39 s on 4 vCPUs (AMD EPYC).", "r²SCAN single point with band energies, 4 runs (spin-polarised): from 22 s (28 atoms, 60 k-points, bands at 1 k-point) to 21 min (140 atoms, 12 k-points, bands at 17 k-points, cell with vacuum) on 16 vCPUs (AMD EPYC), summing to 35 min.", "HSE06 single point, 2 runs (6 k-points, spin-polarised, cell with vacuum): 11 min (84 atoms) and 34 min (112 atoms) on 32 vCPUs (Intel Xeon).", "HSE06 single point, 2 runs (spin-polarised, cell with vacuum): 86 s (28 atoms, 9 k-points) and 20 min (84 atoms, 6 k-points) on 16 vCPUs (AMD EPYC).", "Together these used 109 vCPU-hours.", "These runs were for 5 cuts of its faces together."]}}